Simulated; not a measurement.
{"formula": "ScMgHfFe", "space_group": "P4mm", "property": "Bader charges", "method": {"name": "r²SCAN, with Bader's analysis of the density", "program": "our DFT code", "known_error": "In our tests on over 100 crystals, our DFT code's and VASP's mean charges of an element differed by 0.01 e in the median, and by about 0.3 e at most, in perchlorates, where our DFT code's match a calculation with all the electrons."}, "notes": ["A Bader charge is not an oxidation state: in a salt it's usually smaller, and in an alloy it also counts how the atoms share the space.", "Our own script averages the atoms' charges, and gives any maximum of the density on a bond between two like atoms of a non-metal or metalloid to those atoms.", "Electrons between the atoms, as in an electride, count as an atom's unless the density has a maximum there.", "The values leave out spin–orbit coupling.", "The remaining notes are on the crystal's structure and ground state.", "r²SCAN puts the magnetic metals Cr, Fe and Co too low in energy beside many of their compounds, so one that has been made can seem unstable, most of all where that element is among its competing phases.", "r²SCAN can give a metal moments that are too large, or that the real one lacks, and can choose the wrong order."], "caution": "The crystal's structure or ground state is in some doubt; see the notes after the results.", "values": {"mean_charges_e": {"Sc": 1.24, "Mg": 0.73, "Hf": 0.16, "Fe": -2.13}, "mean_basin_volumes_Å3": {"Sc": 14.0, "Mg": 13.9, "Hf": 24.6, "Fe": 25.5}}, "structure": {"cell": {"a": 3.229, "c": 7.484}, "sites": [["Sc", "1a", 0, 0, 0], ["Mg", "1b", 0.5, 0.5, 0.3039], ["Hf", "1a", 0, 0, 0.6014], ["Fe", "1b", 0.5, 0.5, 0.7823]], "relaxed_in": "r²SCAN", "starting_structure": "a calculated one from the Alexandria database"}, "ground_state": {"method": "r²SCAN", "program": "our DFT code", "energy_above_hull_meV_per_atom": 87, "magnetic_order": "ferromagnetic", "kind_of_order_is_decided_in_this_method": false}, "notes_on_the_results": {"notes": ["The remaining notes are on the crystal's structure and ground state.", "The magnetic order is undecided, since the lowest states are too close to rank with confidence."]}, "run_times": {"this_property": ["Our DFT code, r²SCAN single point with Bader charges (4 atoms, 2,700 k-points, spin-polarised): 99 s on 4 vCPUs (AMD EPYC)."]}}